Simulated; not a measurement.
{"formula": "HgP2", "space_group": "R3m", "property": "Bader charges", "method": {"name": "r²SCAN+rVV10, with Bader's analysis of the density", "program": "our DFT code", "known_error": "In our tests on over 100 crystals, our DFT code's and VASP's mean charges of an element differed by 0.01 e in the median, and by about 0.3 e at most, in perchlorates, where our DFT code's match a calculation with all the electrons."}, "notes": ["A Bader charge is not an oxidation state: in a salt it's usually smaller, and in an alloy it also counts how the atoms share the space.", "Our own script averages the atoms' charges, and gives any maximum of the density on a bond between two like atoms of a non-metal or metalloid to those atoms.", "The values leave out spin–orbit coupling.", "The remaining notes are on the crystal's structure and ground state.", "Without spin–orbit coupling, a narrow gap in r²SCAN+rVV10 of a compound of Sb, Te, Hg or Tl can be too wide as well as too narrow."], "caution": "The crystal's structure or ground state is in some doubt; see the notes after the results.", "values": {"mean_charges_e": {"Hg": 0.03, "P": -0.01}, "mean_basin_volumes_Å3": {"Hg": 28.8, "P": 19.7}}, "structure": {"cell": {"a": 3.263, "c": 22.164}, "sites": [["Hg", "3a", 0, 0, 0], ["P", "3a", 0, 0, 0.1975], ["P", "3a", 0, 0, 0.4753]], "relaxed_in": "r²SCAN+rVV10", "starting_structure": "a calculated one from the Alexandria database"}, "ground_state": {"method": "r²SCAN+rVV10", "program": "our DFT code", "energy_above_hull_meV_per_atom": 41, "magnetic_order": "none"}, "notes_on_the_results": {"notes": ["The remaining notes are on the crystal's structure and ground state.", "Another structure of this formula, one built by analogy with a form of CdP₂, in space group Pna2_1, lies 37 meV per atom below the crystal."]}, "run_times": {"this_property": ["Our DFT code, r²SCAN+rVV10 single point with Bader charges (3 atoms, 722 k-points): 10 s on 4 vCPUs (AMD EPYC)."]}}